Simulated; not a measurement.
{"formula": "LaAu2Ga2", "space_group": "I4/mmm", "property": "plasma frequency and Fermi velocity", "method": {"name": "r²SCAN", "program": "The DFT code and BoltzTraP2 26.3.1", "known_error": "In our tests on 28 metals, its plasma frequencies missed the measured ones by 13% in the median and were mostly too high, most of all in the magnets Fe and FeSn, at 1.7 and 2.6 times the measured."}, "notes": ["BoltzTraP2 interpolated the bands from 444 irreducible k-points. The sums over the Fermi surface are at 300 K, without spin–orbit coupling. The plasma frequency is Drude's, unscreened. All electrons are taken to have one mean free path λ, which isn't calculated. Correlations that make electrons heavier are left out."], "caution": "The crystal's structure or ground state is in some doubt; see the notes after the results.", "values": {"plasma_frequency_eV": 5.48, "rms_fermi_velocity_1e5_m_per_s": 7.11, "resistivity_times_mean_free_path_1e-16_ohm_m2": 12.6, "lowest_plasma_frequency_eV": 5.26, "highest_plasma_frequency_eV": 5.9, "resistivity_times_mean_free_path_along_best_axis_1e-16_ohm_m2": 11.1, "resistivity_times_mean_free_path_along_worst_axis_1e-16_ohm_m2": 13.5}, "structure": {"cell": {"a": 4.534, "c": 10.161}, "sites": [["La", "2a", 0, 0, 0], ["Au", "4d", 0, 0.5, 0.25], ["Ga", "4e", 0, 0, 0.3781]], "relaxed_in": "r²SCAN", "starting_structure": "a calculated one from the Alexandria database"}, "ground_state": {"method": "r²SCAN", "program": "dft", "energy_above_hull_meV_per_atom": 34, "magnetic_order": "none"}, "notes_on_the_results": {"notes": ["The plasma frequency is 5.26 eV in the ab plane and 5.90 along c, with a root mean square of 5.48. On their own k-mesh, these sums have 0.47 states per eV and atom at the Fermi level.", "The resistivity times λ is 13.5 × 10⁻¹⁶ Ω m² in the ab plane and 11.1 along c, with a harmonic mean of 12.6.", "The remaining notes are on the crystal's structure and ground state.", "The crystal lies 34 meV per atom above another structure of this formula, one from Alexandria in space group P4/nmm."]}, "run_times": {"this_property": ["r²SCAN single point with band energies, 4 runs (5 atoms, 432 k-points): from 14 s (bands at 84 k-points) to 56 s (bands at 320 k-points) on 4 vCPUs (Intel Xeon), summing to 2.2 min.", "r²SCAN single point with band energies (5 atoms, 432 k-points, bands at 444 k-points): 9 s on 16 vCPUs (Intel Xeon).", "BoltzTraP2, band interpolation and Boltzmann transport, 3 runs (5 atoms, 4 bands): from 9 s (84 irreducible k-points) to 10 s (444 irreducible k-points) on 4 vCPUs (AMD EPYC), summing to 28 s.", "Together these used 13 vCPU-minutes."]}}